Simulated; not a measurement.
{"formula": "PbZrO4", "space_group": "I4_1md", "property": "Raman spectrum", "method": {"name": "harmonic modes at Γ, from force constants, Born charges and Raman tensors by perturbation theory in r²SCAN, with Placzek's formula for a powder's areas at 532 nm and 300 K, off resonance", "program": "The DFT code, with our own scripts for the modes, their symmetries and their areas", "known_error": "In our tests on 40 insulators, half of 110 measured Raman lines were met within 1.4%, and nine in ten within 7%; the line of largest area was the one that is measured strongest in 8 of 10 crystals (whose spectra we took from memory), and no efficiency was set against a measured one."}, "notes": ["Strongest means of largest area. Widths aren't calculated, and a narrow line may stand taller.", "Only a few kinds of bond are examined in naming a mode's motion, so it may also stretch others.", "Polar modes are given at their transverse frequencies, with only the Raman area that is scattered within about 15 cm⁻¹ of those. Their longitudinal and oblique waves scatter at other frequencies, and are left out of the lines, the total and the shares.", "The vibrations are calculated without spin–orbit coupling, which can shift them with such heavy atoms.", "Stability away from Γ wasn't calculated.", "The remaining notes are on the crystal's structure and ground state.", "The gap in r²SCAN is typically 20 to 30% too narrow, by our tests."], "caution": "Some of these results are doubtful; see the notes after them.", "structure": {"cell": {"a": 6.94, "c": 6.709}, "sites": [["Pb", "4a", 0, 0, 0], ["Zr", "4a", 0, 0, 0.4937], ["O", "8b", 0, 0.3033, 0.5061], ["O", "8b", 0, 0.3074, 0.9905]], "relaxed_in": "r²SCAN", "starting_structure": "a calculated one from the Alexandria database"}, "values": {"lines_allowed_by_symmetry": 22, "strongest_line_cm-1": 376, "strongest_line_percent_of_area": 25, "strongest_line_efficiency_1e-9_per_cm_per_sr": 500, "total_efficiency_1e-9_per_cm_per_sr": 2000, "lines": [{"frequency_cm-1": 53, "symmetry": "E", "area_percent_of_strongest": "<1", "kinetic_energy_and_motion": "Pb 42%, Zr 39%, O 19%"}, {"frequency_cm-1": 102, "symmetry": "B1", "area_percent_of_strongest": "<1", "kinetic_energy_and_motion": "Pb 72%, Zr 24%"}, {"frequency_cm-1": 105, "symmetry": "B2", "area_percent_of_strongest": 1, "kinetic_energy_and_motion": "O 100%"}, {"frequency_cm-1": 163, "symmetry": "E", "area_percent_of_strongest": 14, "kinetic_energy_and_motion": "Pb 56%, Zr 30%"}, {"frequency_cm-1": 176, "symmetry": "E", "area_percent_of_strongest": "<1", "kinetic_energy_and_motion": "O 72%, Pb 22%"}, {"frequency_cm-1": 206, "symmetry": "E", "area_percent_of_strongest": "<1", "kinetic_energy_and_motion": "O 79%, Zr 16%"}, {"frequency_cm-1": 206, "symmetry": "B2", "area_percent_of_strongest": 5, "kinetic_energy_and_motion": "O 100%"}, {"frequency_cm-1": 254, "symmetry": "E", "area_percent_of_strongest": 3, "kinetic_energy_and_motion": "Zr 81%"}, {"frequency_cm-1": 256, "symmetry": "A1", "area_percent_of_strongest": 8, "kinetic_energy_and_motion": "Zr 55%, Pb 38%"}, {"frequency_cm-1": 262, "symmetry": "B1", "area_percent_of_strongest": 3, "kinetic_energy_and_motion": "Zr 72%, Pb 25%"}, {"frequency_cm-1": 318, "symmetry": "A1", "area_percent_of_strongest": 2, "kinetic_energy_and_motion": "O 77%, Zr 19%; stretches Zr–O and Pb–O"}, {"frequency_cm-1": 376, "symmetry": "E", "area_percent_of_strongest": 100, "kinetic_energy_and_motion": "O 99%; stretches Pb–O"}, {"frequency_cm-1": 404, "symmetry": "A1", "area_percent_of_strongest": 35, "kinetic_energy_and_motion": "O 99%; stretches Pb–O"}, {"frequency_cm-1": 420, "symmetry": "B1", "area_percent_of_strongest": "<1", "kinetic_energy_and_motion": "O 100%; stretches Pb–O and Zr–O"}, {"frequency_cm-1": 442, "symmetry": "E", "area_percent_of_strongest": 2, "kinetic_energy_and_motion": "O 97%; stretches Zr–O"}, {"frequency_cm-1": 444, "symmetry": "B1", "area_percent_of_strongest": "<1", "kinetic_energy_and_motion": "O 95%; stretches Pb–O and Zr–O"}, {"frequency_cm-1": 446, "symmetry": "E", "area_percent_of_strongest": 15, "kinetic_energy_and_motion": "O 98%; stretches Zr–O and Pb–O"}, {"frequency_cm-1": 509, "symmetry": "E", "area_percent_of_strongest": 23, "kinetic_energy_and_motion": "O 97%; stretches Pb–O"}, {"frequency_cm-1": 550, "symmetry": "A1", "area_percent_of_strongest": 56, "kinetic_energy_and_motion": "O 100%; stretches Zr–O"}, {"frequency_cm-1": 604, "symmetry": "B1", "area_percent_of_strongest": 36, "kinetic_energy_and_motion": "O 99%; stretches Pb–O"}, {"frequency_cm-1": 624, "symmetry": "A1", "area_percent_of_strongest": 93, "kinetic_energy_and_motion": "O 99%; stretches Pb–O and Zr–O"}, {"frequency_cm-1": 730, "symmetry": "B1", "area_percent_of_strongest": 2, "kinetic_energy_and_motion": "O 100%; stretches Zr–O"}], "optical_modes_by_where_symmetry_allows_them": {"Raman": "6B1 + 2B2", "Raman and infrared": "5A1 + 9E", "neither Raman nor infrared": "2A2"}, "mean_electronic_permittivity": 5.47}, "ground_state": {"method": "r²SCAN", "program": "dft", "energy_above_hull_meV_per_atom": 67, "magnetic_order": "none"}, "notes_on_the_results": {"notes": ["The line at 624 cm⁻¹ is 93% as strong as the strongest, so a small error could make them change places.", "For the three strongest lines, the sites with at least 15% of the kinetic energy are: O1 (50%) and O2 (50%) in the E line at 376 cm⁻¹; O2 (53%) and O1 (46%) in the A1 line at 624 cm⁻¹; O1 (72%) and O2 (27%) in the A1 line at 550 cm⁻¹. An element's sites are numbered in the structure's order.", "With a least direct gap of only 1.31 eV in r²SCAN, the Raman strengths are rough, and in our test a gap of 1.2 eV gave ZnO the wrong strongest line. They grow fast as a gap narrows, so any error in the gap shows in them, and a laser of 2.33 eV that is near the real gap, or above it, gives other strengths, by resonance.", "The remaining notes are on the crystal's structure and ground state.", "Another structure of this formula, one built by analogy with a form of ZrGeO₄, in space group I4_1/a, lies 20 meV per atom below the crystal."]}, "run_times": {"this_property": ["r²SCAN DFPT Γ-point phonons, permittivity and Born charges with their ground state (12 atoms, 192 k-points, further k-points of its own for the field's response): 39 s on 16 vCPUs (AMD EPYC).", "r²SCAN DFPT Raman tensors and χ⁽²⁾ with their ground state (12 atoms, 4×4×4 k-mesh, 6×6×6 k-mesh for the density and further k-points of its own for the field's response): 99 s on 16 vCPUs (AMD EPYC).", "Together these used 37 vCPU-minutes."]}}